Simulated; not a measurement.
{"formula": "KPuBr6", "space_group": "R-3", "property": "refractive index and optical absorption", "method": {"name": "r²SCAN+rVV10 by independent particles, moved to HSE06's gap, without excitons, local fields, phonons or spin–orbit coupling", "program": "dft", "known_error": "We have no test on magnets, and in our tests on 54 other crystals with direct gaps over 1.2 eV, it missed the refractive index measured below the gap by 3% on average."}, "notes": ["In a magnet one shift for all transitions is crude, and those within an ion's own shell, which colour many such crystals, are missing. With Pu, spin–orbit coupling could lower the edge by anything from almost nothing to about 1.2 eV, and no value from this spectrum is corrected for that. If p, d or f levels of Pu form a band edge, spin–orbit coupling mixes them, which can brighten a weak or forbidden transition, though not one that parity forbids. r²SCAN+rVV10 misplaces the f levels of Pu, so the transitions from or to them are unreliable.", "Spin–orbit coupling, which is left out, splits a partly filled f shell, and may change the gap and this spectrum markedly.", "The onsets share the error of HSE06's gap. We have no test on such magnets, and in our tests on four magnetic dioxides of actinides HSE06 missed the measured gap by 0.3 eV on average.", "The remaining notes are on the crystal's structure and ground state.", "A partly filled 5f shell has several states in r²SCAN, and a calculation can end in one that is up to 0.1 eV per atom above the lowest, with another gap and another ranking of the magnetic orders.", "r²SCAN puts the filled 5f levels of plutonium too high and the empty ones too low, so the real gap may be much wider than r²SCAN's, as it was by 1.5 to 2 eV in our tests of three dioxides.", "r²SCAN+rVV10 can choose the wrong magnetic order, or give one to a crystal that really has none."], "caution": "Some of these results are doubtful; see the notes after them.", "values": {"refractive_index_at_long_wavelengths": 2.12, "electronic_permittivity": 4.49, "refractive_index_at_589_nm": 2.0, "refractive_index_at_589_nm_by_polarisation": {"across c": 2.09, "along c": 1.81}, "birefringence_at_long_wavelengths": 0.018, "birefringence_at_589_nm": 0.435, "abbe_number": null, "onset_of_direct_absorption_at_1_per_μm_eV": 1.65, "onset_above_band_gap_eV": 0.15, "onset_of_direct_absorption_at_10_per_μm_eV": 1.78, "direct_absorption_at_589_nm_per_μm": 13, "efficiency_of_an_ideal_solar_cell_0.5_μm_thick_by_direct_absorption_percent": 27.0}, "structure": {"cell": {"a": 7.091, "c": 19.632}, "sites": [["K", "3a", 0, 0, 0], ["Pu", "3b", 0, 0, 0.5], ["Br", "18f", -0.002, 0.3907, 0.0887]], "relaxed_in": "r²SCAN+rVV10", "starting_structure": "a calculated one from the Alexandria database"}, "ground_state": {"method": "r²SCAN+rVV10", "program": "dft", "energy_above_hull_meV_per_atom": 89, "magnetic_order": "antiferromagnetic"}, "notes_on_the_results": {"notes": ["Every transition is moved up by 0.65 eV, which makes the least direct gap 1.51 eV, as in HSE06. That is also its band gap, to within 0.02 eV.", "The transition across r²SCAN+rVV10's least direct gap is forbidden or nearly so: its Kane energy 2|p|²/m is under 0.01 eV. No transition at that point up to 3.0 eV higher has a mean Kane energy of 1 eV.", "The polarisations' onsets lie close together: their spread, from where one reaches 1 per μm to where all do, is 0.07 eV.", "Up to 9 eV, the mean ε₂, smoothed by 0.1 eV, has peaks of 3.3 at 1.9 eV, 3.8 at 4.1 eV, 3.6 at 5.9 eV and 2.7 at 7.3 eV.", "Light of 589 nm lies above the direct gap, so the index there is the real part of a complex one, which we haven't tested and which can change fast with the wavelength. The mean index doesn't rise from 656 nm to 486, where it is 2.46 and 2.21, so it has no Abbe number.", "Sunlight (AM1.5G) offers 28.9 mA/cm² above the band gap of 1.50 eV, of which a film 500 nm thick on a mirror, with no reflection at its front, absorbs 24.4. With only the radiative loss of a perfect absorber with that gap, a film's efficiency would be 27.0%.", "The order of its spins splits polarisations that the given structure makes alike, so the spread of the onsets is unsure, and the birefringence may owe something to that order.", "The remaining notes are on the crystal's structure and ground state.", "The ground state's moments on plutonium are the spins alone, without the orbital moments that spin–orbit coupling brings. The real moments on plutonium, and their order, may be quite different, or they may vanish."]}, "run_times": {"this_property": ["HSE06 single point with band energies, 2 runs (16 atoms, 18 k-points, bands at 8 k-points, spin-polarised): 15 to 22 min each on 32 vCPUs.", "PBEsol+U single point, 2 runs (16 atoms, 4 k-points, spin-polarised): 8 to 10 s each on 4 vCPUs (AMD EPYC).", "PBEsol+U search for the lowest filling of the orbitals (16 atoms, 4 k-points, spin-polarised, light settings): 65 s on 4 vCPUs (AMD EPYC).", "r²SCAN+rVV10 single point with independent-particle optics, 2 runs (16 atoms, 100 k-points, spin-polarised): 2.2 min (1 k-point for the optics, 52 empty bands) and 67 min (121 empty bands, k·p interpolation between the k-points) on 16 vCPUs (Intel Xeon).", "Together these used 38 vCPU-hours."]}}